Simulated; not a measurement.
{"formula": "TiTa6Nb2", "space_group": "P-3m1", "property": "relaxed structure and formation energy", "method": {"name": "r²SCAN", "program": "dft", "known_error": "On alloys and other crystals with few anions or none in our tests, it missed measured formation enthalpies by 0.05 eV per atom and volumes by 1.5% on average. Its competing phases and elements may have used any of our builds. Put on one zero, their energies agreed within 0.13 meV per atom in nine of ten, but about one magnetic run in fifty ended in another state."}, "notes": ["A learned potential took the relaxation's first steps, and DFT finished it. No distortion of lower symmetry was looked for, except any that an order of spins or orbitals brings, so the crystal may be unstable against one.", "The values with spin–orbit coupling rest on a further run, with no atom moved. All the others leave it out.", "The hull is built from a list of measured and predicted phases of these elements, in the same method. Most of those were relaxed by a learned potential and then loosely by DFT, which in a few left the potential's cell as it was.", "In our tests the cohesive energies of 22 transition metals missed by 0.4 eV per atom on average, and a compound carries its elements' errors in proportion.", "The states at the Fermi level are averaged over about 0.1 eV.", "A label such as Ta1 counts that element's sites, in the structure's order.", "The formation energy is relative to ω-Ti (lower in r²SCAN than its usual form), bcc Ta and bcc Nb.", "Our list of phases has no other structure of this formula, so none was compared."], "structure": {"cell": {"a": 4.653, "c": 8.6}, "sites": [["Ti", "1a", 0, 0, 0], ["Ta", "2c", 0, 0, 0.3301], ["Ta", "2d", "1/3", "2/3", 0.1171], ["Ta", "2d", "1/3", "2/3", 0.7855], ["Nb", "2d", "1/3", "2/3", 0.449]], "relaxed_in": "r²SCAN", "before_relaxation": {"source": "a calculated one from the Alexandria database", "space_group": "P-3m1", "cell": {"a": 4.67, "c": 8.628}, "sites": [["Ti", "1a", 0, 0, 0], ["Ta", "2c", 0, 0, 0.3303], ["Ta", "2d", "1/3", "2/3", 0.1151], ["Ta", "2d", "1/3", "2/3", 0.7852], ["Nb", "2d", "1/3", "2/3", 0.4482]]}}, "values": {"formation_energy_eV_per_atom": 0.018, "energy_above_hull_meV_per_atom": 24, "cohesive_energy_eV_per_atom": 7.24, "band_gap_eV": 0.0, "states_at_fermi_level_per_eV_per_atom": 1.26, "unenhanced_sommerfeld_coefficient_mJ_per_K2_per_mol_of_atoms": 2.97, "density_g_per_cm3": 13.59, "volume_Å3_per_atom": 17.91, "magnetic_order": "none", "kind_of_order_is_decided_in_this_method": false, "formation_energy_with_spin_orbit_eV_per_atom": 0.015, "band_gap_with_spin_orbit_eV": 0.0, "states_at_fermi_level_with_spin_orbit_per_eV_per_atom": 1.27, "dimensions_of_bonding": 3, "is_polar": false, "nearest_neighbours_Å": {"Ta–Ta": 2.81, "Nb–Nb": 2.83, "Ti–Ta": 2.84}, "neighbours": {"Ti": "14 Ta (2 at 2.84, 6 at 2.87 and 6 at 3.26 Å)", "Ta1": "1 Ti at 2.84 Å, 7 Ta (3 at 2.86, 1 at 2.92 and 3 at 3.25 Å) and 6 Nb (3 at 2.87 and 3 at 3.29 Å)", "Ta2": "10 Ta (4 at 2.81 to 2.85 and 6 at 3.25 to 3.36 Å), 1 Nb at 2.85 Å and 3 Ti at 2.87 Å", "Ta3": "7 Ta (3 at 2.81, 1 at 2.85 and 3 at 2.86 Å), 4 Nb (1 at 2.89 and 3 at 3.36 Å) and 3 Ti at 3.26 Å", "Nb": "3 Nb at 2.83 Å and 11 Ta (5 at 2.85 to 2.89 and 6 at 3.29 to 3.36 Å)"}, "lowest_mixture_of_other_formulas": [{"formula": "Ta", "space_group": "P-42_1m", "share_of_atoms": 0.518, "formation_energy_eV_per_atom": -0.01, "lies_below_the_elements_reference": true, "structure_is_from": "the Materials Project"}, {"formula": "Ta2Nb3", "space_group": "C2/m", "share_of_atoms": 0.37, "formation_energy_eV_per_atom": -0.005, "structure_is_by_analogy": true}, {"formula": "Ti", "share_of_atoms": 0.111}], "energy_above_that_mixture_meV_per_atom": 24}, "notes_on_the_results": {"notes": ["The relaxed crystal is itself among the listed phases, one from Alexandria.", "No state is clearly lower than this one, of those found from 13 collinear starts. With the two compared states relaxed and with the full k-points, this state lies 0.8 meV per Ti above parallel spins. That is so slight that the simpler state is shown by convention."]}, "run_times": {"relaxation_and_ground_state": ["The learned potential PET-MAD, first guess at the structure, which DFT may not use (9 atoms): 16 s on 4 vCPUs (Intel Xeon).", "r²SCAN single point, 15 runs (9 atoms): from 10 s (243 k-points, light settings) to 42 s (243 k-points, spin-polarised, light settings) on 4 vCPUs (Intel Xeon), summing to 6.4 min.", "r²SCAN single point, 5 runs (spin-polarised): from 11 s to 53 s (both of those: 18 atoms, 128 k-points, light settings) on 16 vCPUs, summing to 2.3 min.", "r²SCAN relaxation, 3 runs (9 atoms): from 15 s (288 k-points, 6 steps) to 69 s (648 k-points, spin-polarised, 5 steps) on 16 vCPUs (Intel Xeon), summing to 99 s.", "r²SCAN single point with band energies (9 atoms, 375 k-points, bands at 161 k-points): 12 s on 16 vCPUs (Intel Xeon).", "r²SCAN single point with density of states (9 atoms, 196 k-points, 1,568-point k-mesh for the density of states): 10 s on 16 vCPUs (Intel Xeon).", "r²SCAN+SOC single point with density of states (9 atoms, 196 k-points, 1,568-point k-mesh for the density of states): 24 s on 16 vCPUs (Intel Xeon).", "Together these used 1.7 vCPU-hours."]}}